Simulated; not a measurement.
{"formula": "CaMg2Al2N4", "space_group": "Cm", "property": "phonon spectrum", "method": {"name": "harmonic phonons by finite displacements in r²SCAN", "program": "The DFT code for the forces and phonopy 4.13 for the interpolation, with our own scripts for the force constants and sums", "known_error": "In our tests of r²SCAN on insulators without moments, the highest optical frequency at Γ, without any longitudinal shift, was typically 1.3% from the measured one (91 crystals) and the entropy at 298 K 1.2% (62), with nine in ten within about 6 and 4%, but one soft polar mode was 30% too low."}, "notes": ["The force constants are from frozen waves at 6 distinct wavevectors, on a superlattice that is at least 6 Å across.", "The LO–TO splitting is from Born charges and ε∞ found by perturbation theory with r²SCAN.", "The optical frequencies at Γ are without the shift of the longitudinal modes.", "On a superlattice under 10 Å across the displacements may be off by 5% or more, since it has few of the long waves on which they rest.", "The sums over the modes are given whether or not the crystal survives to each temperature, and leave out anharmonicity and thermal expansion.", "An instability between the calculated wavevectors could be missed, as could a weak one to a uniform strain.", "The Debye temperature is that of a Debye spectrum with the same mean frequency, and can lie far from the usual one, which rests on the sound waves.", "The dispersion's lines are in the reciprocal axes of the conventional cell, and run from Γ up to the wave that doubles the primitive cell. A point with * is interpolated, which is least sure for the lowest branches, and can make a real mode imaginary. At ζ = 0 the longitudinal modes have their shift for that direction. On a superlattice under 10 Å across, a low mode with * can be off by half or more, as one was in our test of HfVGe.", "Wavevectors q are in the reciprocal axes of the conventional cell.", "The remaining notes are on the crystal's structure and ground state.", "The gap in r²SCAN is typically 20 to 30% too narrow, by our tests."], "caution": "The crystal's structure or ground state is in some doubt; see the notes after the results.", "values": {"has_imaginary_modes": false, "highest_frequency_cm-1": 836, "optical_frequencies_at_gamma_cm-1": [124, 133, 203, 225, 242, 267, 322, 325, 339, 348, 403, 446, 494, 502, 525, 541, 555, 562, 572, 644, 653, 714, 720, 795], "highest_longitudinal_frequency_at_gamma_cm-1": 836, "frequencies_at_zone_boundary_cm-1": {"q = (0, 0, 1/2)": [99, 130, 160, 166, 183, 194, 221, 253, 271, 299, 314, 324, 352, 369, 435, 474, 525, 536, 541, 562, 573, 588, 652, 665, 722, 807, 820], "q = (1, 0, 1/2)": [105, 117, 144, 145, 190, 203, 230, 246, 258, 283, 321, 337, 349, 386, 405, 510, 529, 537, 541, 562, 569, 591, 653, 661, 721, 788, 818], "q = (1, 0, 0)": [110, 135, 154, 168, 179, 190, 213, 256, 283, 283, 332, 360, 366, 396, 408, 464, 476, 528, 538, 539, 562, 621, 652, 653, 739, 794, 818], "q = (1/2, 1/2, 1/2)": [154, 180, 201, 217, 228, 261, 270, 308, 312, 352, 360, 394, 408, 419, 466, 473, 510, 527, 537, 581, 601, 625, 652, 678, 706, 735, 745], "q = (1/2, 1/2, 0)": [156, 172, 190, 215, 244, 256, 278, 296, 314, 345, 366, 388, 417, 433, 454, 485, 501, 526, 548, 571, 587, 632, 648, 685, 713, 732, 743]}, "dispersion_cm-1": {"(ζ, 0, 0)": {"ζ = 0": [0, 0, 0, 133, 161, 204, 225, 242, 292, 322, 327, 339, 361, 404, 452, 495, 514, 525, 541, 557, 562, 595, 653, 693, 714, 784, 818], "ζ = 1/2*": [91, 95, 144, 146, 191, 203, 218, 251, 274, 294, 310, 353, 355, 391, 424, 483, 524, 526, 539, 550, 562, 608, 653, 665, 729, 793, 815], "ζ = 1": [110, 135, 154, 168, 179, 190, 213, 256, 283, 283, 332, 360, 366, 396, 408, 464, 476, 528, 538, 539, 562, 621, 652, 653, 739, 794, 818]}, "(0, ζ, 0)": {"ζ = 0": [0, 0, 0, 124, 169, 203, 225, 242, 267, 322, 325, 339, 348, 403, 446, 494, 502, 538, 546, 555, 572, 615, 644, 714, 720, 794, 795], "ζ = 1/2*": [158, 183, 203, 218, 242, 272, 282, 307, 321, 326, 349, 370, 400, 427, 460, 492, 507, 526, 540, 585, 592, 629, 646, 688, 708, 730, 744], "ζ = 1": [110, 135, 154, 168, 179, 190, 213, 256, 283, 283, 332, 360, 366, 396, 408, 464, 476, 528, 538, 539, 562, 621, 652, 653, 739, 794, 818]}, "(0, 0, ζ)": {"ζ = 0": [0, 0, 0, 133, 139, 208, 229, 242, 268, 322, 330, 339, 374, 406, 450, 495, 503, 525, 541, 562, 567, 591, 653, 672, 719, 794, 828], "ζ = 1/4*": [68, 82, 125, 137, 160, 213, 221, 236, 278, 314, 317, 344, 347, 397, 435, 487, 525, 525, 541, 562, 566, 590, 653, 670, 721, 799, 825], "ζ = 1/2": [99, 130, 160, 166, 183, 194, 221, 253, 271, 299, 314, 324, 352, 369, 435, 474, 525, 536, 541, 562, 573, 588, 652, 665, 722, 807, 820]}}, "density_of_states": {"bin_width_cm-1": 50, "percent_of_modes": [0, 1, 4, 9, 10, 7, 8, 8, 6, 7, 9, 8, 7, 4, 6, 4, 1]}, "mean_frequency_cm-1": 428, "mean_frequency_by_element_cm-1": {"Ca": 197, "Mg": 354, "Al": 424, "N": 526}, "debye_temperature_of_the_mean_frequency_K": 822, "widest_gap_cm-1": 0, "zero_point_energy_meV_per_atom": 79.7, "vibrational_free_energy_meV_per_atom": {"50 K": 80, "100 K": 79, "200 K": 74, "298 K": 62, "600 K": -7, "1000 K": -152}, "vibrational_entropy_J_per_K_mol_atoms": {"50 K": 0.4, "100 K": 2.3, "200 K": 8.3, "298 K": 14.4, "600 K": 28.6, "1000 K": 40.6}, "isochoric_heat_capacity_J_per_K_mol_atoms": {"50 K": 1.2, "100 K": 5.1, "200 K": 12.7, "298 K": 17.4, "600 K": 22.5, "1000 K": 24.0}, "isochoric_specific_heat_at_298_K_J_per_g_K": 0.789, "mean_on_site_force_constant_N_per_m": {"Ca": 106, "Mg": 209, "Al": 329, "N": 257}, "rms_displacement_along_one_axis_at_298_K_Å": {"Ca": 0.083, "Mg": 0.071, "Al": 0.06, "N": 0.071}, "rms_displacement_along_one_axis_at_0_K_Å": {"Ca": 0.049, "Mg": 0.049, "Al": 0.043, "N": 0.053}, "rms_displacement_by_axis_at_298_K_Å": {"Ca": {"a": 0.082, "b": 0.085, "c": 0.076}, "Mg": {"a": 0.074, "b": 0.066, "c": 0.074}, "Al": {"a": 0.061, "b": 0.061, "c": 0.059}, "N": {"a": 0.074, "b": 0.066, "c": 0.069}}}, "structure": {"cell": {"a": 11.291, "b": 3.264, "c": 8.027, "beta": 133.36}, "sites": [["Ca", "2a", 0, 0, 0], ["Mg", "2a", 0.1978, 0, 0.8375], ["Mg", "2a", 0.6685, 0, 0.4817], ["Al", "2a", 0.412, 0, 0.6134], ["Al", "2a", 0.8458, 0, 0.2077], ["N", "2a", 0.2853, 0, 0.6865], ["N", "2a", 0.4304, 0, 0.1884], ["N", "2a", 0.6258, 0, 0.9077], ["N", "2a", 0.8577, 0, 0.4523]], "relaxed_in": "r²SCAN", "starting_structure": "a calculated one, made by putting other elements into a structure from the Materials Project or the Crystallography Open Database and relaxing it with the learned potential PET-OMat"}, "ground_state": {"method": "r²SCAN", "program": "dft", "energy_above_hull_meV_per_atom": 8, "magnetic_order": "none"}, "notes_on_the_results": {"notes": ["The zone's boundary is listed only where a wave doubles the cell. The softest mode there has 79% of its kinetic energy on Ca, and moves the atoms mostly along b. Ca moves furthest.", "The spectrum has no gap wider than 6 cm⁻¹.", "The remaining notes are on the crystal's structure and ground state.", "The crystal lies 8 meV per atom above another structure of this formula, one from our own calculations in space group P4/m."]}, "run_times": {"this_property": ["r²SCAN single point, 145 runs: from 9 s (9 atoms, 128 k-points) to 28 s (18 atoms, 64 k-points) on 4 vCPUs (AMD EPYC), summing to 46 min.", "r²SCAN DFPT permittivity and Born charges with their ground state (9 atoms, 160 k-points, further k-points of its own for the field's response): 10 s on 16 vCPUs (AMD EPYC).", "phonopy, phonon spectrum and thermal properties from given force constants (9 atoms): 4 s on 4 vCPUs (AMD EPYC).", "phonopy, phonon density of states from given force constants (9 atoms): 3 s on 4 vCPUs (AMD EPYC).", "phonopy, phonon dispersion from given force constants (9 atoms): 2 s on 4 vCPUs (AMD EPYC).", "Together these used 3.1 vCPU-hours."]}}